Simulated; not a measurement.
{"formula": "Ir2ZnB", "space_group": "Cmcm", "property": "Bader charges", "method": {"name": "r²SCAN, with Bader's analysis of the density", "program": "our DFT code", "known_error": "In our tests on over 100 crystals, our DFT code's and VASP's mean charges of an element differed by 0.01 e in the median, and by about 0.3 e at most, in perchlorates, where our DFT code's match a calculation with all the electrons."}, "notes": ["A Bader charge is not an oxidation state: in a salt it's usually smaller, and in an alloy it also counts how the atoms share the space.", "Our own script averages the atoms' charges, and gives any maximum of the density on a bond between two like atoms of a non-metal or metalloid to those atoms.", "Electrons between the atoms, as in an electride, count as an atom's unless the density has a maximum there.", "The values leave out spin–orbit coupling."], "structure": {"cell": {"a": 2.879, "b": 11.888, "c": 5.687}, "sites": [["Ir", "8f", 0, 0.1469, 0.0016], ["Zn", "4c", 0, 0.5022, 0.25], ["B", "4c", 0, 0.2868, 0.25]], "relaxed_in": "r²SCAN", "starting_structure": "a calculated one from the Alexandria database"}, "values": {"mean_charges_e": {"Ir": -0.43, "Zn": 0.58, "B": 0.29}, "mean_basin_volumes_Å3": {"Ir": 16.3, "Zn": 10.1, "B": 5.9}}, "ground_state": {"method": "r²SCAN", "program": "our DFT code", "energy_above_hull_meV_per_atom": 5, "magnetic_order": "none"}, "run_times": {"this_property": ["Our DFT code, r²SCAN single point with Bader charges (8 atoms, 1,120 k-points): 41 s on 4 vCPUs (AMD EPYC)."]}}